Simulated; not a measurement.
{"series": "a molecule that passivates one dangling bond and frees an H atom (at H107, a dangling bond on As, backed by two Ga and one Al) in a stack of Al₂O₃ on As-terminated GaAs(001), by the molecule", "what_changes": "the molecule", "about": "These values are gathered from the members' own records, and the series may have further members that aren't given here. A pair of members is compared in the methods that have both. The methods disagree on it if two put it in opposite orders, each by more than any stated margin, and it's otherwise too close to tell if one is within that margin. Signs are counted likewise. A percentage is null where the mean size is within the margin. Agreement between methods doesn't show that they're right.", "quantities": [{"quantity": "the barrier from the start, in eV", "methods_and_checks": ["Plane-wave PAW DFT, with waves that fade out about a cutoff of 510 eV and end at 561, the one k-point (¼, ¼, ¼) and 0.01 eV of Gaussian smearing. A learned potential proposed each route, and r²SCAN and HSE06 each relaxed its ends and its elastic band, unless a member's note says otherwise. The other hybrids are single points on HSE06's path, and the other functionals on r²SCAN's. Each member has its own lowest route, so the partner atoms can differ, as well as what the series changes. A route has a start and an end. Each is this route's own local minimum, with the reactants or the products side by side, and their lowest form can lie well under it. A site alone was relaxed once from the clean stack's structure, with no search for lower forms. Against 10 measured activation energies of H₂'s reaction with dangling bonds and of the H's loss, with zero-point terms, HSE06 was 0.35 eV off on average (16% of their size). That missed our marks, but beat predicting no change between like cases. The others' mean misses were: HISS 0.36 eV (17%), r²SCAN 0.39 eV (18%). At the Si and Ge of a channel, its barriers counted from H₂ in the gas were on average 0.33 eV too low (21%), and its energies to free an H atom 0.48 eV too high (18%). Some of the measured barriers count from H₂ dissolved in the oxide, which could move that first error by 0.1 eV (6%) either way. Those are all in Si, SiGe, SiC or SiO₂, and no other material's, passivant's or step's energy was checked. On Al₂O₃ on As-terminated GaAs(001): Its faces' As was allowed to bond to the film's metal but not to O, which sets a large dipole. Eight As atoms there are threefold. In HSE06 the film's bands, and probably its defects' levels with them, lie 1.0 eV lower against the channel than on a cation-terminated (001) face, and the barrier for electrons is 0.4 eV in place of 1.4. Measured barriers are nearer the latter."], "members": [{"member": "H₂", "note": "In HSE06 and r²SCAN the H that is given off ends bonded to As6, and not as a free atom.", "HSE06": 0.58, "HISS": 0.67, "LC-ωPBE": 0.81, "r²SCAN": 0.48, "r²SCAN+rVV10": 0.48, "RPBE": 0.38}, {"member": "H₂O", "note": "In HSE06 and r²SCAN the H that is given off ends bonded to Ga9, and not as a free atom. In HSE06 and r²SCAN the program warned that an end may lie above its minimum, which would make the barrier from it too low. In HSE06 the end lies under 0.03 eV below the top, and so is hardly a minimum. In HSE06 the path from the end has to climb at least 0.57 eV out of a well past the top, which is more than its barrier. So no rate is given that way. In HSE06 the path passes a well of at least 0.57 eV, so it is more than one step, and only one of its tops was climbed. In HSE06 the path dips at least 0.15 eV under its start on that side of the top, so the barrier from that dip is higher. In r²SCAN the path from the end has to climb at least 0.48 eV out of a well past the top, which is more than its barrier. So no rate is given that way. In r²SCAN the path passes a well of at least 0.48 eV, so it is more than one step, and only one of its tops was climbed. In r²SCAN the path dips at least 0.21 eV under its start on that side of the top, so the barrier from that dip is higher. In r²SCAN another route's start, with the reactants placed otherwise, lies 0.61 eV under this one's, so the barrier from there is that much higher. In r²SCAN another route's end, with the products placed otherwise, lies 1.41 eV under this one's, so the barrier from there is that much higher.", "HSE06": 1.13, "HISS": 1.14, "LC-ωPBE": 1.07, "r²SCAN": 1.08, "r²SCAN+rVV10": 1.08, "RPBE": 1.13}, {"member": "NH₃", "note": "In HSE06 and r²SCAN the H that is given off ends bonded to As6, and not as a free atom.", "HSE06": 1.43, "HISS": 1.43, "LC-ωPBE": 1.29, "r²SCAN": 1.35, "r²SCAN+rVV10": 1.37, "RPBE": 1.43}], "agreement": {"margin": 0.05, "all methods": {"on_each_member's_sign": {"agree": 3, "disagree": 0}, "on_each_pair's_order": {"agree": 3, "disagree": 0}}, "HISS against HSE06": {"on_each_member's_sign": {"agree": 3, "disagree": 0}, "on_each_pair's_order": {"agree": 3, "disagree": 0}, "mean_difference": 0.0333, "mean_absolute_difference_as_percent_of_the_mean_size": 3.2, "mean_absolute_difference_in_changes_between_members_as_percent_of_their_mean_size": 10.6}, "LC-ωPBE against HSE06": {"on_each_member's_sign": {"agree": 3, "disagree": 0}, "on_each_pair's_order": {"agree": 3, "disagree": 0}, "mean_difference": 0.01, "mean_absolute_difference_as_percent_of_the_mean_size": 13.7, "mean_absolute_difference_in_changes_between_members_as_percent_of_their_mean_size": 43.5}, "r²SCAN against HSE06": {"on_each_member's_sign": {"agree": 3, "disagree": 0}, "on_each_pair's_order": {"agree": 3, "disagree": 0}, "mean_difference": -0.0767, "mean_absolute_difference_as_percent_of_the_mean_size": 7.3, "mean_absolute_difference_in_changes_between_members_as_percent_of_their_mean_size": 5.9}, "r²SCAN+rVV10 against HSE06": {"on_each_member's_sign": {"agree": 3, "disagree": 0}, "on_each_pair's_order": {"agree": 3, "disagree": 0}, "mean_difference": -0.07, "mean_absolute_difference_as_percent_of_the_mean_size": 6.7, "mean_absolute_difference_in_changes_between_members_as_percent_of_their_mean_size": 5.9}, "RPBE against HSE06": {"on_each_member's_sign": {"agree": 3, "disagree": 0}, "on_each_pair's_order": {"agree": 3, "disagree": 0}, "mean_difference": -0.0667, "mean_absolute_difference_as_percent_of_the_mean_size": 6.4, "mean_absolute_difference_in_changes_between_members_as_percent_of_their_mean_size": 23.5}}}, {"quantity": "the reverse barrier, in eV", "methods_and_checks": ["Plane-wave PAW DFT, with waves that fade out about a cutoff of 510 eV and end at 561, the one k-point (¼, ¼, ¼) and 0.01 eV of Gaussian smearing. A learned potential proposed each route, and r²SCAN and HSE06 each relaxed its ends and its elastic band, unless a member's note says otherwise. The other hybrids are single points on HSE06's path, and the other functionals on r²SCAN's. Each member has its own lowest route, so the partner atoms can differ, as well as what the series changes. A route has a start and an end. Each is this route's own local minimum, with the reactants or the products side by side, and their lowest form can lie well under it. A site alone was relaxed once from the clean stack's structure, with no search for lower forms. Against 10 measured activation energies of H₂'s reaction with dangling bonds and of the H's loss, with zero-point terms, HSE06 was 0.35 eV off on average (16% of their size). That missed our marks, but beat predicting no change between like cases. The others' mean misses were: HISS 0.36 eV (17%), r²SCAN 0.39 eV (18%). At the Si and Ge of a channel, its barriers counted from H₂ in the gas were on average 0.33 eV too low (21%), and its energies to free an H atom 0.48 eV too high (18%). Some of the measured barriers count from H₂ dissolved in the oxide, which could move that first error by 0.1 eV (6%) either way. Those are all in Si, SiGe, SiC or SiO₂, and no other material's, passivant's or step's energy was checked. On Al₂O₃ on As-terminated GaAs(001): Its faces' As was allowed to bond to the film's metal but not to O, which sets a large dipole. Eight As atoms there are threefold. In HSE06 the film's bands, and probably its defects' levels with them, lie 1.0 eV lower against the channel than on a cation-terminated (001) face, and the barrier for electrons is 0.4 eV in place of 1.4. Measured barriers are nearer the latter."], "members": [{"member": "H₂O", "note": "In HSE06 and r²SCAN the H that is given off ends bonded to Ga9, and not as a free atom. In HSE06 and r²SCAN the program warned that an end may lie above its minimum, which would make the barrier from it too low. In HSE06 the end lies under 0.03 eV below the top, and so is hardly a minimum. In HSE06 the path from the end has to climb at least 0.57 eV out of a well past the top, which is more than its barrier. So no rate is given that way. In HSE06 the path passes a well of at least 0.57 eV, so it is more than one step, and only one of its tops was climbed. In HSE06 the path dips at least 0.15 eV under its start on that side of the top, so the barrier from that dip is higher. In r²SCAN the path from the end has to climb at least 0.48 eV out of a well past the top, which is more than its barrier. So no rate is given that way. In r²SCAN the path passes a well of at least 0.48 eV, so it is more than one step, and only one of its tops was climbed. In r²SCAN the path dips at least 0.21 eV under its start on that side of the top, so the barrier from that dip is higher. In r²SCAN another route's start, with the reactants placed otherwise, lies 0.61 eV under this one's, so the barrier from there is that much higher. In r²SCAN another route's end, with the products placed otherwise, lies 1.41 eV under this one's, so the barrier from there is that much higher.", "HSE06": 0.03, "HISS": 0.05, "LC-ωPBE": 0.1, "r²SCAN": 0.03, "r²SCAN+rVV10": 0.03, "RPBE": 0.0}, {"member": "NH₃", "note": "In HSE06 and r²SCAN the H that is given off ends bonded to As6, and not as a free atom.", "HSE06": 1.52, "HISS": 1.59, "LC-ωPBE": 1.61, "r²SCAN": 1.46, "r²SCAN+rVV10": 1.45}], "agreement": {"margin": 0.05, "all methods": {"on_each_member's_sign": {"agree": 1, "disagree": 0, "too_close_to_tell": 1}, "on_each_pair's_order": {"agree": 1, "disagree": 0}}, "HISS against HSE06": {"on_each_member's_sign": {"agree": 1, "disagree": 0, "too_close_to_tell": 1}, "on_each_pair's_order": {"agree": 1, "disagree": 0}, "mean_difference": 0.045, "mean_absolute_difference_as_percent_of_the_mean_size": 5.8, "mean_absolute_difference_in_changes_between_members_as_percent_of_their_mean_size": 3.4}, "LC-ωPBE against HSE06": {"on_each_member's_sign": {"agree": 1, "disagree": 0, "too_close_to_tell": 1}, "on_each_pair's_order": {"agree": 1, "disagree": 0}, "mean_difference": 0.08, "mean_absolute_difference_as_percent_of_the_mean_size": 10.3, "mean_absolute_difference_in_changes_between_members_as_percent_of_their_mean_size": 1.3}, "r²SCAN against HSE06": {"on_each_member's_sign": {"agree": 1, "disagree": 0, "too_close_to_tell": 1}, "on_each_pair's_order": {"agree": 1, "disagree": 0}, "mean_difference": -0.03, "mean_absolute_difference_as_percent_of_the_mean_size": 3.9, "mean_absolute_difference_in_changes_between_members_as_percent_of_their_mean_size": 4.0}, "r²SCAN+rVV10 against HSE06": {"on_each_member's_sign": {"agree": 1, "disagree": 0, "too_close_to_tell": 1}, "on_each_pair's_order": {"agree": 1, "disagree": 0}, "mean_difference": -0.035, "mean_absolute_difference_as_percent_of_the_mean_size": 4.5, "mean_absolute_difference_in_changes_between_members_as_percent_of_their_mean_size": 4.7}}}, {"quantity": "the reaction energy, in eV", "methods_and_checks": ["Plane-wave PAW DFT, with waves that fade out about a cutoff of 510 eV and end at 561, the one k-point (¼, ¼, ¼) and 0.01 eV of Gaussian smearing. A learned potential proposed each route, and r²SCAN and HSE06 each relaxed its ends and its elastic band, unless a member's note says otherwise. The other hybrids are single points on HSE06's path, and the other functionals on r²SCAN's. Each member has its own lowest route, so the partner atoms can differ, as well as what the series changes. A route has a start and an end. Each is this route's own local minimum, with the reactants or the products side by side, and their lowest form can lie well under it. A site alone was relaxed once from the clean stack's structure, with no search for lower forms. Against 10 measured activation energies of H₂'s reaction with dangling bonds and of the H's loss, with zero-point terms, HSE06 was 0.35 eV off on average (16% of their size). That missed our marks, but beat predicting no change between like cases. The others' mean misses were: HISS 0.36 eV (17%), r²SCAN 0.39 eV (18%). At the Si and Ge of a channel, its barriers counted from H₂ in the gas were on average 0.33 eV too low (21%), and its energies to free an H atom 0.48 eV too high (18%). Some of the measured barriers count from H₂ dissolved in the oxide, which could move that first error by 0.1 eV (6%) either way. Those are all in Si, SiGe, SiC or SiO₂, and no other material's, passivant's or step's energy was checked. On Al₂O₃ on As-terminated GaAs(001): Its faces' As was allowed to bond to the film's metal but not to O, which sets a large dipole. Eight As atoms there are threefold. In HSE06 the film's bands, and probably its defects' levels with them, lie 1.0 eV lower against the channel than on a cation-terminated (001) face, and the barrier for electrons is 0.4 eV in place of 1.4. Measured barriers are nearer the latter."], "members": [{"member": "H₂O", "note": "In HSE06 and r²SCAN the H that is given off ends bonded to Ga9, and not as a free atom. In HSE06 and r²SCAN the program warned that an end may lie above its minimum, which would make the barrier from it too low. In HSE06 the end lies under 0.03 eV below the top, and so is hardly a minimum. In HSE06 the path from the end has to climb at least 0.57 eV out of a well past the top, which is more than its barrier. So no rate is given that way. In HSE06 the path passes a well of at least 0.57 eV, so it is more than one step, and only one of its tops was climbed. In HSE06 the path dips at least 0.15 eV under its start on that side of the top, so the barrier from that dip is higher. In r²SCAN the path from the end has to climb at least 0.48 eV out of a well past the top, which is more than its barrier. So no rate is given that way. In r²SCAN the path passes a well of at least 0.48 eV, so it is more than one step, and only one of its tops was climbed. In r²SCAN the path dips at least 0.21 eV under its start on that side of the top, so the barrier from that dip is higher. In r²SCAN another route's start, with the reactants placed otherwise, lies 0.61 eV under this one's, so the barrier from there is that much higher. In r²SCAN another route's end, with the products placed otherwise, lies 1.41 eV under this one's, so the barrier from there is that much higher.", "HSE06": 1.1, "HISS": 1.09, "LC-ωPBE": 0.97, "r²SCAN": 1.04, "r²SCAN+rVV10": 1.05, "RPBE": 1.13}, {"member": "NH₃", "note": "In HSE06 and r²SCAN the H that is given off ends bonded to As6, and not as a free atom.", "HSE06": -0.09, "HISS": -0.16, "LC-ωPBE": -0.32, "r²SCAN": -0.11, "r²SCAN+rVV10": -0.08}], "agreement": {"margin": 0.05, "all methods": {"on_each_member's_sign": {"agree": 2, "disagree": 0}, "on_each_pair's_order": {"agree": 1, "disagree": 0}}, "HISS against HSE06": {"on_each_member's_sign": {"agree": 2, "disagree": 0}, "on_each_pair's_order": {"agree": 1, "disagree": 0}, "mean_difference": -0.04, "mean_absolute_difference_as_percent_of_the_mean_size": 6.7, "mean_absolute_difference_in_changes_between_members_as_percent_of_their_mean_size": 5.0}, "LC-ωPBE against HSE06": {"on_each_member's_sign": {"agree": 2, "disagree": 0}, "on_each_pair's_order": {"agree": 1, "disagree": 0}, "mean_difference": -0.18, "mean_absolute_difference_as_percent_of_the_mean_size": 30.3, "mean_absolute_difference_in_changes_between_members_as_percent_of_their_mean_size": 8.4}, "r²SCAN against HSE06": {"on_each_member's_sign": {"agree": 2, "disagree": 0}, "on_each_pair's_order": {"agree": 1, "disagree": 0}, "mean_difference": -0.04, "mean_absolute_difference_as_percent_of_the_mean_size": 6.7, "mean_absolute_difference_in_changes_between_members_as_percent_of_their_mean_size": 3.4}, "r²SCAN+rVV10 against HSE06": {"on_each_member's_sign": {"agree": 2, "disagree": 0}, "on_each_pair's_order": {"agree": 1, "disagree": 0}, "mean_difference": -0.02, "mean_absolute_difference_as_percent_of_the_mean_size": 5.0, "mean_absolute_difference_in_changes_between_members_as_percent_of_their_mean_size": 5.0}}}]}